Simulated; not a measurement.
{"formula": "SnWO4", "space_group": "Cmmm", "property": "electric field gradients and quadrupole couplings", "method": {"name": "r²SCAN", "program": "dft", "known_error": "In our tests on 74 crystals, none a known magnet or with a U, 83 quadrupole couplings lay typically 10% from the measured ones, but small ones can be far off, and in four salts with nearly degenerate d orbitals Fe's Mössbauer splittings were mostly 1.6 to 3 times too large."}, "notes": ["The gradients are for atoms at rest. Vzz is the tensor's principal value of largest size. A coupling is the size of eQVzz/h, for the isotope's tabulated quadrupole moment Q (Stone, IAEA, INDC(NDS)-0833, 2021). A site's number counts its element's sites in the structure's order.", "Spin–orbit coupling is left out, which can move the gradients at and beside Sn and W. In our tests it moved some heavy elements' by next to nothing, and Bi's in Bi₂Se₃ by over half.", "We haven't compared a gradient at W with measurement, so the known error doesn't cover it.", "The gradients are those of the magnetic state, whose order, uneven filling of the orbitals or slight distortion can give a site a gradient or an asymmetry that the structure's symmetry forbids. Where it makes a site's atoms differ, the largest is given. An NQR line leaves out the hyperfine field of that order, which would split it.", "The remaining notes are on the crystal's structure and ground state.", "The ground state's two gaps alone don't show whether spin–orbit coupling has inverted the bands.", "r²SCAN can choose the wrong magnetic order, or give one to a crystal that really has none."], "caution": "Some of these results are doubtful; see the notes after them.", "structure": {"cell": {"a": 7.02, "b": 6.753, "c": 5.949}, "sites": [["Sn", "2a", 0, 0, 0], ["Sn", "2d", 0, 0, 0.5], ["W", "4l", 0, 0.5, 0.2796], ["O", "4g", 0.3085, 0, 0], ["O", "4h", 0.2834, 0, 0.5], ["O", "8n", 0, 0.2068, 0.253]], "relaxed_in": "r²SCAN", "starting_structure": "a calculated one from the Alexandria database"}, "values": {"sites": {"Sn1": {"Vzz_1e21_V_per_m2": 3.54, "asymmetry": 0.15}, "Sn2": {"Vzz_1e21_V_per_m2": 3.7, "asymmetry": 0.7}, "W": {"Vzz_1e21_V_per_m2": -26.9, "asymmetry": 0.81}, "O1": {"Vzz_1e21_V_per_m2": -8.3, "asymmetry": 0.54, "Vzz_axis": "along b", "isotope": "17O", "quadrupole_coupling_size_MHz": 5.14, "highest_NQR_line_MHz": 1.47}, "O2": {"Vzz_1e21_V_per_m2": -8.11, "asymmetry": 0.42, "Vzz_axis": "along b", "isotope": "17O", "quadrupole_coupling_size_MHz": 5.02, "highest_NQR_line_MHz": 1.46}, "O3": {"Vzz_1e21_V_per_m2": -6.93, "asymmetry": 0.53, "Vzz_axis": "along a", "isotope": "17O", "quadrupole_coupling_size_MHz": 4.29, "highest_NQR_line_MHz": 1.23}}}, "ground_state": {"method": "r²SCAN", "program": "dft", "energy_above_hull_meV_per_atom": 181, "magnetic_order": "antiferromagnetic"}, "notes_on_the_results": {"notes": ["By Löwdin's projections, O1's p orbital along the axis of Vzz holds 1.80 electrons, and the two across it 1.61 each on average; O2's p orbital along the axis of Vzz holds 1.80 electrons, and the two across it 1.60 each on average; O3's p orbital along the axis of Vzz holds 1.79 electrons, and the two across it 1.62 each on average. These counts move charge from anions to cations, so they compare only between sites with like neighbours, and to about 0.03 electron. In our tests an imbalance of under 0.2 electron followed the gradient poorly.", "Where the asymmetry is near 1, Vzz's sign and axis say little.", "The remaining notes are on the crystal's structure and ground state.", "The crystal's relaxation began in space group Cmmm with 6 atoms in the primitive cell, and didn't keep that symmetry.", "Another structure of this formula, a measured one (COD 9007595) in space group Pnna, lies 179 meV per atom below the crystal.", "Against the structure on which the magnetic orders were first compared, the lowest one's relaxation strains the crystal by up to 3.0% and shifts atoms by up to 0.18 Å.", "In r²SCAN, a gap as narrow as this crystal's is often half the real one, or less."]}, "run_times": {"this_property": ["r²SCAN single point with electric field gradients, 2 runs (24 atoms, spin-polarised): 38 s (300 k-points) and 72 s (720 k-points) on 16 vCPUs (AMD EPYC).", "r²SCAN single point (24 atoms, 300 k-points, spin-polarised): 46 s on 16 vCPUs (AMD EPYC).", "Together these used 42 vCPU-minutes."]}}